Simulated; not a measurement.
{"formula": "NiP", "space_group": "Cmc2_1", "property": "surface energy and work function", "of": {"face": "(0 0 1)", "terminations": ["P, with Ni at 0.78 Å beneath it as cut", "2 P, with 2 Ni at 0.81 Å beneath it as cut"]}, "method": {"name": "r²SCAN on a slab", "program": "dft", "known_error": "In our r²SCAN tests, work functions were 0.2 eV too low on average and up to 0.7 (37 faces of 16 crystals), and five elements' mean surface energies within 21% of measurement; compounds' are untested."}, "notes": ["The slab has no spin, so any moment that Ni would take up at the face is left out.", "The surface stress is rough: in our test on one face of a metal, it went from 0.8 to 1.9 N/m with the mesh and the thickness.", "The slab's two sides differ, so its energy and stress are their means, and any pair of numbers is in the order of the terminations.", "The slab is bare and stoichiometric. A learned potential (PET-OMat) chose its cut and starting positions, from which r²SCAN relaxed it, with its middle held. A reconstruction may have been missed, and no other thickness was tried."], "structure": {"cell": {"a": 10.098, "b": 5.89, "c": 4.941}, "sites": [["Ni", "4a", 0, 0.0527, 0], ["Ni", "8b", 0.1463, 0.4437, 0.0303], ["P", "4a", 0, 0.3115, 0.3423], ["P", "8b", 0.1602, 0.1876, 0.6934]], "relaxed_in": "r²SCAN", "starting_structure": "a calculated one from the Materials Project", "slab": {"atoms": 36, "thickness_A": 14.8, "surface_cell": {"a": 5.85, "b": 5.85, "gamma": 119.5}}}, "values": {"mean_surface_energy_J_per_m2": 1.31, "work_function_eV": [5.05, 5.34], "mean_tensile_surface_stress_averaged_over_directions_N_per_m": 2.4, "outer_atoms_move_out_from_slab_middle_A": [{"P": 0.12}, {"P": 0.11}]}, "ground_state": {"method": "r²SCAN", "program": "dft", "energy_above_hull_meV_per_atom": 45, "magnetic_order": "none"}, "notes_on_the_results": {"notes": ["Relaxing forms new Ni–P bonds of 2.23 Å in place of severed ones.", "The cut breaks 23.5 Ni–P (2.25 to 2.35 Å) and 10.1 Ni–Ni (2.55 to 2.56 Å) bonds per nm², besides 6.7 Ni–P (2.94 Å) contacts, for the two new faces together.", "Another cut of this face gives 1.3 J/m², as the mean of its two sides.", "The remaining notes are on the crystal's structure and ground state.", "Another structure of this formula, a measured one (COD 1537574) in space group Pbca, lies 28 meV per atom below the crystal."]}, "run_times": {"this_property": ["The learned potential PET-OMat, first guess at the structure, which DFT may not use (12 atoms): 8 s on 4 vCPUs (AMD EPYC).", "The learned potential PET-OMat, screening and relaxations of candidate slabs, 3 runs (at most 112 atoms): from 87 s (1 face) to 5.4 min (13 faces) on 16 vCPUs (AMD EPYC), summing to 9.5 min.", "r²SCAN relaxation in a fixed cell, 5 runs (36 atoms, cell with vacuum): from 41 s (56 k-points, 5 steps) to 2.1 min (49 k-points, 7 steps) on 16 vCPUs, summing to 6.2 min.", "r²SCAN single point, 8 runs: from 23 s (12 atoms, 1,400 k-points) to 87 s (36 atoms, 100 k-points, cell with vacuum) on 16 vCPUs (AMD EPYC), summing to 7.1 min.", "Together these used 6.1 vCPU-hours.", "These runs were for 5 cuts of its faces together."]}}